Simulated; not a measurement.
{"formula": "Pt2PdSn", "space_group": "I-4m2", "property": "relaxed structure and formation energy", "method": {"name": "r²SCAN", "program": "our DFT code", "known_error": "On alloys and other crystals with few anions or none in our tests, it missed measured formation enthalpies by 0.05 eV per atom and volumes by 1.5% on average. Its competing phases and elements may have used any of our builds. Put on one zero, their energies agreed within 0.13 meV per atom in nine of ten, but about one magnetic run in fifty ended in another state."}, "notes": ["A learned potential took the relaxation's first steps, and DFT finished it. No distortion of lower symmetry was looked for, except any that an order of spins or orbitals brings, so the crystal may be unstable against one.", "The values with spin–orbit coupling rest on a further run, with no atom moved. All the others leave it out. In our tests on six compounds, our DFT code and VASP differed by 0.01 eV per atom on average in the coupling's effect on the formation energy.", "The hull is built from a list of measured and predicted phases of these elements, in the same method. Most of those were relaxed by a learned potential and then loosely by DFT, which in a few left the potential's cell as it was.", "In our tests the cohesive energies of 22 transition metals missed by 0.4 eV per atom on average, and a compound carries its elements' errors in proportion.", "The states at the Fermi level are averaged over about 0.1 eV.", "A label such as Pt1 counts that element's sites, in the structure's order.", "The formation energy is relative to fcc Pt, fcc Pd (ferromagnetic in r²SCAN, unlike the real metal; the moments lower that metal by about 10 meV per Pd atom) and grey Sn.", "r²SCAN puts grey tin, the reference for Sn, about 0.1 eV per atom too far below white tin, the metal (against the real difference in Mehl et al., arXiv:2010.07168). So a metal's formation energy can be about 0.1 eV too high for each Sn atom, as our fit to measured intermetallics also finds, with a wide scatter. That changes its energy above the hull only where elemental Sn is a competing phase."], "caution": "Some of these results are doubtful; see the notes after them.", "values": {"formation_energy_eV_per_atom": -0.362, "energy_above_hull_meV_per_atom": 86, "cohesive_energy_eV_per_atom": 5.04, "band_gap_eV": 0.0, "states_at_fermi_level_per_eV_per_atom": 0.36, "unenhanced_sommerfeld_coefficient_mJ_per_K2_per_mol_of_atoms": 0.85, "density_g_per_cm3": 15.71, "volume_Å3_per_atom": 16.26, "magnetic_order": "none", "formation_energy_with_spin_orbit_eV_per_atom": -0.329, "band_gap_with_spin_orbit_eV": 0.0, "states_at_fermi_level_with_spin_orbit_per_eV_per_atom": 0.4, "dimensions_of_bonding": 3, "is_polar": false, "nearest_neighbours_Å": {"Pt–Pd": 2.82, "Pt–Pt": 2.82, "Pt–Sn": 2.82}, "neighbours": {"Pt1": "4 Pt at 2.82 Å, 4 Sn at 2.82 Å and 4 Pd at 2.90 Å [cuboctahedron]", "Pt2": "4 Pt at 2.82 Å, 4 Pd at 2.82 Å and 4 Sn at 2.90 Å [cuboctahedron]", "Pd": "8 Pt (4 at 2.82 and 4 at 2.90 Å) and 4 Sn at 2.82 Å [cuboctahedron]", "Sn": "8 Pt (4 at 2.82 and 4 at 2.90 Å) and 4 Pd at 2.82 Å [cuboctahedron]"}, "lowest_mixture_of_other_formulas": [{"formula": "PdPt5Sn2", "space_group": "Pbam", "share_of_atoms": 0.5, "formation_energy_eV_per_atom": -0.422, "structure_is_from": "Alexandria"}, {"formula": "Pd3Pt3Sn2", "space_group": "Pmmm", "share_of_atoms": 0.5, "formation_energy_eV_per_atom": -0.464, "structure_is_from": "the Materials Project"}], "energy_above_that_mixture_meV_per_atom": 81}, "structure": {"cell": {"a": 4.097, "c": 7.75}, "sites": [["Pt", "2a", 0, 0, 0], ["Pt", "2c", 0, 0.5, 0.25], ["Pd", "2b", 0, 0, 0.5], ["Sn", "2d", 0, 0.5, 0.75]], "relaxed_in": "r²SCAN", "before_relaxation": {"source": "a calculated one from the Alexandria database", "space_group": "I-4m2", "cell": {"a": 4.133, "c": 7.812}, "sites": [["Pt", "2a", 0, 0, 0], ["Pt", "2c", 0, 0.5, 0.25], ["Pd", "2b", 0, 0, 0.5], ["Sn", "2d", 0, 0.5, 0.75]]}}, "notes_on_the_results": {"notes": ["The crystal lies 86 meV per atom above another structure of this formula, one from OQMD in space group P4/mmm. That structure has a formation energy of −0.448 eV per atom and 16.2 Å³ per atom, and is listed with 4 atoms in its primitive cell. On its own mesh of k-points, that structure's gap is zero in r²SCAN.", "No lower state came from starting with parallel spins."]}, "run_times": {"relaxation_and_ground_state": ["The learned potential PET-MAD, first guess at the structure, which DFT may not use (4 atoms): 7 s on 4 vCPUs (AMD EPYC).", "Our DFT code, r²SCAN single point, 4 runs (4 atoms): from 8 s (600 k-points, light settings) to 11 s (600 k-points, spin-polarised, light settings) on 4 vCPUs (Intel Xeon), summing to 40 s.", "Our DFT code, r²SCAN relaxation (4 atoms, 600 k-points, 5 steps): 15 s on 4 vCPUs (Intel Xeon).", "Our DFT code, r²SCAN relaxation (4 atoms, 3,456 k-points, 5 steps): 17 s on 16 vCPUs (Intel Xeon).", "Our DFT code, r²SCAN single point with band energies (4 atoms, 800 k-points, bands at 301 k-points): 25 s on 4 vCPUs (Intel Xeon).", "Our DFT code, r²SCAN single point with density of states (4 atoms, 2,000 k-points): 23 s on 4 vCPUs (Intel Xeon).", "Our DFT code, r²SCAN+SOC single point with density of states (4 atoms, 2,000 k-points): 26 s on 16 vCPUs (Intel Xeon).", "Together these used 19 vCPU-minutes."]}}